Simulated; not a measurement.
{"fragment": "CH3", "formula": "CH3", "covered_by": "CH3*, 8 in the cell, or 8.5 a nm²", "face": "NiAl(110)", "about": "Part of a network of reactions for the thermal atomic layer deposition of NiAl on itself. The slab was cut from the crystal at rev-vdW-DF2's lattice (a = 2.881 Å), and is 6.2 Å thick, with its lowest 50% of atoms held and Al and Ni outermost. In rev-vdW-DF2 it had the lowest surface energy of 8 endings of 5 low-index faces that aren't polar, each in its smallest cell, at chemical potentials midway between those of the film's equilibria with its two neighbouring solids. In rev-vdW-DF2's tests of this slab with Cl, CO and an adatom, a finer k-mesh than the energies' moved an energy of adsorption by up to 0.02 eV (1.2%), a wider cell (where the site was the same) by 0.01 eV (1.1%), and more held layers by 0.04 eV (2.9%), where the percentages are of those energies' mean size.", "method": "Plane-wave PAW DFT in our DFT code. rev-vdW-DF2 made the structures and vibrations, from starts that learned potentials proposed, and r²SCAN+rVV10, optB88-vdW and RPBE are single points on those structures. optB88-vdW is close kin to rev-vdW-DF2, so their agreement shows little. RPBE has no dispersion, so it binds large fragments too weakly, to the slab and to each other. A star marks what is adsorbed. Energies are electronic, with no zero-point energy unless they say so. PET-MAD ran with D3 dispersion. The slab is Al32Ni32, with its lowest 32 atoms held, in a cell of 0.94 nm² by 22.5 Å, with a dipole correction. Its k-mesh is 2×2 shifted for structures and 3×3 for energies, which are extrapolated from a Gaussian smearing of 0.2 eV. Each energy had a search for lower electronic states. rev-vdW-DF2's also tested for a magnet, and the other methods have spin only where it found one. In a bond or a structure the slab's atoms are marked (s) and the layer's (l), and z is from the slab's highest atom under the layer alone. Atoms count as bonded within 1.22 times the sum of their covalent radii plus 0.1 Å, and hollows of different stacking aren't told apart. Wavenumbers are with the slab held still, so by the reduced mass the stretch of a bond to one of its atoms is too low, by up to about half where that atom is much the lighter. The layer is held still too, so the stretch of a heavy atom's bond to one of its light atoms can be several times too low. The layer's copies are spectators, and whatever the equation names is added to them. Every structure has that same count, which stay whole on the slab but are arranged anew, and its energy is taken against the layer alone, as its own search arranged it, which needn't be the lowest way. What is added can squeeze the spectators into the rest of a small cell, which can cost more than on a wide face at this coverage. Only a metal atom that is added, bare or in a complex, may bond to spectators, and not if one of its ligands is their like. Any other bond to one counts as another species, and so as another step. Whether such a layer would form, or last at a process's temperature, isn't tested here.", "the_layer_alone_in_rev-vdW-DF2": {"copies_by_their_bonds": {"C to 1 Al and 2 Ni": 4, "C to 1 Al": 4}}, "known_errors": ["Against 9 binding energies of H, O and small molecules on Ru, Rh and Ir, derived from measurements, the mean absolute error was 0.33 eV (29% of the mean size) in rev-vdW-DF2, 0.49 (43%) in r²SCAN+rVV10, 0.33 (29%) in optB88-vdW and 0.29 (25%) in RPBE. In rev-vdW-DF2, all of them were too strong. RPBE's error is mostly that of NH₃ and two alkanes, which it binds too weakly or not at all. In rev-vdW-DF2, 7 differences between them of over 0.2 eV (0.61 on average) were 25% off, and 100% had the right sign. So rev-vdW-DF2 missed our pass mark (0.2 eV and 25%, with differences under 50% off and 85% right in sign). Trends between faces are barely tested. No measured case had a halogen, a precursor or a large ligand, or was on Mo or a compound.", "That check is of clean faces. Among spectators only two values were checked, water's binding among O on Ru and CO's barrier to burning among O on Rh (with 0.44 of a layer, against the measured 0.5), and the mean absolute error was 0.18 eV (20% of the mean size) in rev-vdW-DF2, 0.33 (37%) in r²SCAN+rVV10, 0.18 (21%) in optB88-vdW and 0.27 (30%) in RPBE. These are too few for a pass.", "A lower arrangement may exist. A fragment that is no step's reactant has seldom had such a start.", "Of 161 random states and tops on covered faces, a search twice as long from another seed found one lower by over 0.1 eV for 29 (18%), by 1.12 eV at most, and only a higher one for 25. It found one for 1 of the 2 that had none.", "In 14 random cases with no spin in the narrower cells, VASP's r²SCAN+rVV10 gave the saddles' heights over their two ends within 0.008 eV of this program's on average (1.0% of their mean size), and 0.04 eV at worst."], "search": "The learned potential PET-MAD relaxed 56 starts, and then 32 changes to the lowest. Some were set aside, as a spectator broke up (3 starts). Another learned potential relaxed the lowest again. DFT relaxed 6 of the proposed structures.", "reaction": "CH3(g) → CH3*", "its_energy_eV": {"covered": {"rev-vdW-DF2": -0.88, "r²SCAN+rVV10": -0.72, "optB88-vdW": -0.81, "RPBE": 0.04, "range": "0.92 eV, 150% of their mean size (0.16 eV without RPBE)", "signs": "differ, but only by RPBE's"}, "clean": {"rev-vdW-DF2": -1.69, "r²SCAN+rVV10": -1.69, "optB88-vdW": -1.59, "RPBE": -1.12}}, "rise_from_the_clean_face_eV": {"rev-vdW-DF2": 0.81, "r²SCAN+rVV10": 0.97, "optB88-vdW": 0.78, "RPBE": 1.15, "range": "0.37 eV, 40% of their mean size (0.19 eV without RPBE)", "signs": "agree"}, "in_rev-vdW-DF2": {"bonded": "C to 1 Al", "bonded_on_the_clean_face": "C to 1 Al and 2 Ni", "bonds_to_the_slab_Å": {"C1–Al(s)": [2.04]}, "own_bonds_Å": {"C1–H2": 1.1, "C1–H3": 1.09, "C1–H4": 1.1}, "bader_charge_e": -0.68, "bader_charges_e": {"C1": -0.64, "H2": -0.03, "H3": 0.01, "H4": -0.02}, "work_function_eV": {"the_layer_alone": 4.11, "with_it": 4.11}, "to_the_nearest_spectators_Å": ["H4–H(l) 1.87", "H2–H(l) 1.90", "H2–H(l) 1.92"], "structure_Å": "C1 0.00 0.00 2.21; H2 0.41 -0.92 2.64; H3 0.59 0.83 2.62; H4 -1.02 0.09 2.61; Al(s) 0.07 0.04 0.17; H(l) -2.63 0.08 1.64; H(l) 1.06 -2.38 1.62; H(l) 2.23 -0.73 2.08"}, "run_times": ["a search for a fragment's layers with the learned potential PET-MAD (128 atoms): 3,520 s on 16 vCPUs (AMD EPYC).", "anneals by molecular dynamics, and relaxations with a learned potential, and not DFT, 2 runs (96 to 100 atoms): 112 to 146 s each on one shared H100.", "relaxations with a learned potential, and not DFT, 3 runs (96 to 100 atoms): 1 to 2 s each on one shared H100.", "rev-vdW-DF2 relaxation of a slab in our DFT code, 15 runs (96 to 100 atoms): 21 to 271 s each on 16 vCPUs (AMD EPYC, Intel Xeon).", "rev-vdW-DF2 single point on a slab in our DFT code, with a search for lower electronic states, 4 runs (96 to 100 atoms): 23 to 358 s each on 16 vCPUs (AMD EPYC, Intel Xeon).", "a search for a fragment's poses with the learned potential PET-MAD (68 atoms): 103 s on 16 vCPUs (AMD EPYC).", "a search for a fragment's poses among spectators with the learned potential PET-MAD (100 atoms): 485 s on 16 vCPUs (AMD EPYC).", "r²SCAN+rVV10 single point on a slab in our DFT code, with a search for lower electronic states, 2 runs (96 to 100 atoms): 78 to 108 s each on 16 vCPUs (AMD EPYC).", "optB88-vdW single point on a slab in our DFT code, with a search for lower electronic states, 2 runs (96 to 100 atoms): 27 to 29 s each on 16 vCPUs (AMD EPYC).", "RPBE single point on a slab in our DFT code, with a search for lower electronic states, 2 runs (96 to 100 atoms): 20 to 31 s each on 16 vCPUs (AMD EPYC).", "rev-vdW-DF2 force constants of an adsorbate by finite differences in our DFT code (100 atoms): 460 s on 16 vCPUs (Intel Xeon)."]}